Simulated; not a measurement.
{"formula": "Ca3BiP", "space_group": "R-3c", "property": "effective masses", "method": {"name": "r²SCAN+rVV10 without spin–orbit coupling or phonons, as the bare bands' conductivity masses, averaged over each edge's carriers at 300 K", "program": "The DFT code and BoltzTraP2 26.3.1", "known_error": "Without spin–orbit coupling, masses in compounds of Tl, Pb, Bi, Po or At can be far off, and in our tests on two lead chalcogenides were about four times the measured ones or more."}, "notes": ["A carrier's mass is the harmonic mean over directions.", "The distance to the next band is the least at one k-point, among the states within 0.1 eV of the edge.", "A density-of-states mass gives the effective density of states at 300 K, and can lie under the conductivity mass where a band isn't parabolic.", "Spin–orbit coupling on its heavy atoms can change the masses markedly.", "The remaining notes are on the crystal's structure and ground state.", "Without spin–orbit coupling, the gap in r²SCAN+rVV10 of a compound of Pb, Bi or Po can be far wider than the real one, as it is in PbTe and Bi₂Te₃.", "With spin–orbit coupling a gap in r²SCAN+rVV10 is usually too narrow, so it needn't be nearer the real one than the gap without."], "caution": "The crystal's structure or ground state is in some doubt; see the notes after the results.", "structure": {"cell": {"a": 7.702, "c": 18.122}, "sites": [["Ca", "18e", 0.4183, 0, 0.25], ["Bi", "6a", 0, 0, 0.25], ["P", "6b", 0, 0, 0]], "relaxed_in": "r²SCAN+rVV10", "starting_structure": "a calculated one from the Alexandria database"}, "values": {"electron_mass_mₑ": 0.18, "electron_masses_by_direction_mₑ": {"in the ab plane": 0.19, "along c": 0.15}, "electron_density_of_states_mass_mₑ": 0.15, "effective_density_of_conduction_states_at_300_K_per_cm3": 1.5e+18, "conduction_bottom_at": "Γ", "distance_to_the_next_conduction_band_eV": 0.07, "hole_mass_mₑ": 0.28, "hole_masses_by_direction_mₑ": {"in the ab plane": 0.7, "along c": 0.12}, "hole_density_of_states_mass_mₑ": 0.35, "effective_density_of_valence_states_at_300_K_per_cm3": 5.2e+18, "valence_top_at": "Γ", "distance_to_the_next_valence_band_eV": 0.3}, "ground_state": {"method": "r²SCAN+rVV10", "program": "dft", "energy_above_hull_meV_per_atom": 29, "magnetic_order": "none"}, "notes_on_the_results": {"notes": ["The remaining notes are on the crystal's structure and ground state.", "The crystal lies 29 meV per atom above another structure of this formula, one from OQMD in space group Pnma."]}, "run_times": {"this_property": ["r²SCAN+rVV10 single point with band energies, 2 runs (10 atoms, 3×3×3 k-mesh): 12 s (bands at 31 k-points) and 15 s (bands at 40 k-points) on 4 vCPUs (AMD EPYC).", "r²SCAN+rVV10 single point with band energies, 4 runs (10 atoms, 3×3×3 k-mesh): from 7 s (bands at 58 k-points) to 13 s (bands at 320 k-points) on 16 vCPUs (AMD EPYC), summing to 38 s.", "BoltzTraP2, band interpolation and Boltzmann transport (10 atoms, 6 bands, 153 irreducible k-points): 17 s on 4 vCPUs (AMD EPYC).", "Together these used 13 vCPU-minutes."]}}